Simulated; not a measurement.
{"material": "amorphous Hf₇₀Si₃₀ oxide", "family": "amorphous high-κ oxides", "design": {"base": "Hf", "second": "Si", "second_percent": 30, "third": null, "third_percent": 0, "fourth": null, "fourth_percent": 0, "nitrogen": 0}, "nominal_atomic_percent": {"Hf": 23.33, "O": 66.67, "Si": 10.0}, "method": "One cell of this glass, which learned potentials quenched from the melt and DFT then relaxed. One cell's values scatter about the glass's. Springs kept the hot anions from pairing. So fast a quench leaves more disorder than a real glass has, and the composition may really crystallise or unmix. VASP then calculated the cells in r²SCAN+rVV10 at one k-point, without spin. A cell counts as relaxed if no force is over 0.15 eV/Å. A learned potential proposes how the ions follow a strain or a field, and directions in which it slides are pinned. That can leave one cell's modulus a fifth too high. The moduli are Voigt's averages, an upper bound. Neighbours are counted within 1.32 times the cation's usual distance to its three nearest anions, and their means are over the cations. The mean bond length averages each kind of bond's median. The formation energy is from the elements' crystals and molecules, whose runs had their own cutoff and k-meshes, with no correction. The electrons' responses are plain r²SCAN's. The spectrum is of independent electrons on a finer mesh, with the empty bands raised by HSE06's shift. Tauc's line is fitted where α is 30,000 to 200,000 per cm, and no gap is given where it ends well below the cells' lowest transitions. The index is at 633 nm, from ε∞ in a finite field, with that spectrum's dispersion.", "check_against_measurements": {"summary": "Against measurements on dense films and bulk glasses of oxides and oxynitrides, this method's mean error, and its root-mean-square error in a change, were: density 1% low and 5% (45 cases); Young's modulus 18% low and 21% (29 cases); index 1% high and 3% (34 cases); dielectric constant κ 3% low and 37% (76 cases); Tauc gap 13% low and 23% (31 cases, and 1 with no value). Over amorphous materials of all sorts, they were 1% high and 2% for 50 bond lengths, and 1% high and 13% for 53 coordination numbers. No formation energy or thermal conductivity was compared.", "properties": {"density": {"bar": "met", "least_change_taken_as_resolved": "12%"}, "Young's modulus": {"bar": "missed, with an error in a change of 21% (23% among films), against a bar of 11% and 64% for predicting no change", "least_change_taken_as_resolved": "26%"}, "refractive index": {"bar": "missed, with an error in a change of 4.1% among films, against a bar of 3.5% and 19% for predicting no change", "least_change_taken_as_resolved": "7%"}, "dielectric constant κ": {"bar": "missed, with an error in a change of 37% (45% among films), against a bar of 15% and 90% for predicting no change", "least_change_taken_as_resolved": "57%"}, "Tauc gap": {"bar": "missed, with an error in a change of 23%, against a bar of 9% and 39% for predicting no change", "least_change_taken_as_resolved": "26%"}, "mean bond length": {"bar": "missed, with an error in a change of 2.7% among films, against a bar of 2% and 22% for predicting no change", "least_change_taken_as_resolved": "4%"}, "mean coordination number": {"bar": "missed, with an error in a change of 13% (15% among films), against a bar of 10% and 69% for predicting no change", "least_change_taken_as_resolved": "17%"}}}, "atoms_in_the_cell": {"Hf": 24, "O": 68, "Si": 10}, "density_g_per_cm3": 7.195, "youngs_modulus_gpa": 113.351, "mean_coordination": 5.676, "mean_bond_length_angstrom": 2.004, "formation_energy_ev_per_atom": -3.472, "static_dielectric_constant": 13.514, "refractive_index": 1.906, "tauc_gap_ev": 5.557, "bulk_modulus_gpa": 106.554, "shear_modulus_gpa": 42.848, "electronic_dielectric_constant": 3.542, "hse06_gap_between_levels_at_gamma_ev": 4.951, "failures": [], "structure_from_the_learned_potential": {"cubic_cell_side_angstrom": 10.944, "positions_angstrom": {"Hf": [[8.124, 3.493, 9.812], [3.006, 2.806, 3.138], [1.014, 4.628, 2.068], [10.326, 5.634, 10.053], [3.96, 0.308, 5.946], [1.216, 0.517, 8.384], [7.52, 5.457, 6.519], [9.98, 7.204, 5.344], [4.927, 7.919, 1.444], [4.536, 6.104, 9.433], [1.274, 7.431, 7.628], [7.089, 10.113, 5.53], [6.112, 9.065, 9.343], [10.587, 8.271, 2.264], [4.41, 7.689, 6.264], [8.887, 4.165, 3.731], [7.2, 7.3, 3.872], [7.964, 7.323, 0.381], [2.8, 1.859, 0.052], [10.586, 3.968, 6.805], [2.396, 4.074, 8.185], [5.81, 2.594, 4.469], [9.176, 8.701, 8.066], [1.094, 9.786, 5.263]], "O": [[1.925, 2.283, 9.194], [1.103, 3.036, 3.303], [5.013, 7.78, 8.134], [8.179, 0.374, 4.243], [5.904, 7.163, 10.514], [9.443, 5.112, 5.477], [2.706, 10.414, 4.17], [1.27, 6.893, 2.076], [3.733, 5.984, 5.519], [6.416, 9.253, 0.756], [4.248, 0.679, 7.923], [8.743, 9.152, 1.793], [1.484, 3.529, 6.494], [8.709, 6.993, 7.076], [7.305, 5.273, 4.341], [1.664, 8.289, 10.832], [2.533, 3.458, 1.182], [8.246, 5.669, 10.22], [4.698, 4.168, 3.818], [8.674, 0.624, 6.609], [3.578, 6.642, 0.475], [1.871, 9.384, 8.561], [4.649, 6.901, 3.262], [6.425, 3.627, 6.172], [2.822, 6.272, 8.291], [10.735, 0.267, 4.907], [2.696, 0.952, 1.984], [10.606, 7.414, 8.915], [0.297, 8.285, 4.179], [10.754, 8.786, 6.653], [6.294, 7.046, 5.723], [4.584, 1.548, 10.468], [4.108, 9.187, 10.192], [1.997, 0.015, 10.381], [8.471, 1.629, 9.188], [5.261, 2.019, 2.471], [4.003, 3.459, 7.108], [3.867, 4.302, 9.658], [6.549, 9.353, 3.317], [6.328, 0.044, 9.39], [8.377, 8.605, 5.033], [7.063, 2.981, 0.516], [5.94, 0.943, 5.628], [1.239, 5.54, 0.046], [0.978, 9.818, 2.209], [6.068, 2.592, 8.607], [10.646, 1.937, 7.673], [7.471, 2.801, 3.144], [2.476, 8.438, 6.214], [0.446, 4.827, 8.477], [10.012, 4.547, 2.219], [3.821, 1.897, 4.734], [9.924, 3.718, 10.457], [5.039, 9.538, 5.676], [9.239, 6.871, 3.419], [8.089, 8.589, 9.764], [7.345, 0.577, 1.652], [6.788, 6.905, 1.943], [9.52, 2.66, 5.062], [8.625, 4.22, 7.837], [5.945, 5.185, 8.066], [10.191, 10.615, 8.567], [9.965, 7.096, 0.653], [0.548, 6.223, 6.266], [7.31, 9.41, 7.48], [3.598, 9.316, 1.941], [2.567, 5.06, 3.296], [1.96, 0.263, 6.598]], "Si": [[2.535, 9.431, 10.046], [1.971, 6.891, 0.612], [7.31, 9.949, 1.967], [5.297, 1.193, 9.063], [5.497, 3.679, 7.538], [3.934, 5.614, 3.981], [2.491, 10.339, 2.525], [9.356, 1.013, 8.061], [9.356, 1.033, 5.098], [6.743, 2.08, 1.789]]}}, "structure_relaxed_by_dft": {"cubic_cell_side_angstrom": 10.927, "positions_angstrom": {"Hf": [[8.112, 3.458, 9.752], [3.252, 2.828, 3.11], [1.15, 4.598, 2.159], [10.355, 5.571, 10.054], [3.819, 0.253, 5.949], [1.295, 0.552, 8.359], [7.472, 5.489, 6.504], [9.932, 7.201, 5.337], [4.972, 7.937, 1.429], [4.524, 6.12, 9.42], [1.288, 7.453, 7.565], [6.975, 10.083, 5.703], [6.12, 9.036, 9.338], [10.567, 8.227, 2.243], [4.347, 7.645, 6.275], [8.866, 4.291, 3.705], [7.124, 7.372, 3.861], [7.985, 7.264, 0.344], [2.744, 1.81, 0.074], [10.536, 3.936, 6.794], [2.386, 4.079, 8.157], [5.99, 2.302, 4.552], [9.23, 8.679, 8.112], [0.94, 9.835, 5.154]], "O": [[1.876, 2.323, 9.224], [1.35, 3.097, 3.451], [5.014, 7.784, 8.137], [7.713, 0.753, 4.42], [5.937, 7.137, 10.491], [9.421, 5.125, 5.491], [2.653, 10.395, 4.184], [1.296, 6.86, 2.116], [3.83, 5.902, 5.505], [6.39, 9.314, 0.665], [3.834, 0.74, 8.005], [8.736, 9.133, 1.769], [1.45, 3.477, 6.5], [8.69, 7.016, 7.051], [7.28, 5.379, 4.395], [1.643, 8.248, 10.83], [2.536, 3.41, 1.18], [8.26, 5.618, 10.172], [4.9, 4.043, 3.897], [8.674, 0.583, 6.62], [3.605, 6.637, 0.501], [1.901, 9.364, 8.53], [4.854, 6.885, 3.326], [6.457, 3.574, 6.132], [2.853, 6.296, 8.184], [10.409, 0.188, 4.675], [2.754, 0.921, 1.993], [10.616, 7.387, 8.902], [0.274, 8.234, 4.153], [10.719, 8.802, 6.615], [6.283, 7.149, 5.762], [4.546, 1.547, 10.484], [4.091, 9.1, 10.224], [1.975, 10.906, 10.383], [8.402, 1.564, 9.168], [5.351, 1.926, 2.494], [3.963, 3.469, 7.032], [3.849, 4.323, 9.615], [6.481, 9.367, 3.192], [6.101, 0.019, 9.136], [8.32, 8.705, 4.978], [7.009, 2.989, 0.454], [5.802, 0.891, 6.039], [1.278, 5.507, 0.065], [0.972, 9.8, 2.238], [5.943, 2.56, 8.549], [10.615, 1.938, 7.68], [7.516, 2.929, 3.058], [2.451, 8.47, 6.146], [0.452, 4.844, 8.439], [10.12, 4.517, 2.259], [3.958, 1.755, 4.668], [9.917, 3.652, 10.4], [4.976, 9.507, 5.68], [9.186, 6.83, 3.413], [8.116, 8.594, 9.784], [7.471, 0.616, 1.641], [6.821, 6.937, 1.906], [9.467, 2.712, 5.052], [8.598, 4.202, 7.816], [5.91, 5.17, 8.006], [10.228, 10.584, 8.572], [9.98, 7.04, 0.648], [0.56, 6.252, 6.202], [7.337, 9.353, 7.531], [3.582, 9.246, 1.989], [2.884, 5.064, 3.129], [1.777, 0.275, 6.488]], "Si": [[2.522, 9.384, 10.04], [1.994, 6.861, 0.647], [7.309, 9.959, 1.884], [5.084, 1.214, 8.995], [5.465, 3.66, 7.455], [4.178, 5.526, 3.986], [2.498, 10.31, 2.537], [9.36, 0.979, 8.077], [9.17, 1.11, 5.083], [6.804, 2.112, 1.767]]}}, "run_times": ["melt and quench on the learned potential PET-MAD-S 1.6 (with VASP's single points, to correct its pressure), 6 runs (99 to 102 atoms): 3,940 to 8,646 s each on 4 vCPUs (AMD EPYC, Intel Xeon).", "r²SCAN+rVV10 relaxation in VASP, 6 runs (99 to 102 atoms): 384 to 1,105 s each on 16 vCPUs (AMD EPYC).", "r²SCAN response to a field in VASP, 4 runs (99 to 102 atoms): 1,134 to 2,073 s each on 16 vCPUs (AMD EPYC).", "r²SCAN+rVV10 force constants in VASP, 4 runs (99 to 102 atoms): 495 to 768 s each on 16 vCPUs (AMD EPYC, Intel Xeon).", "r²SCAN+rVV10 elastic constants in VASP, 6 runs (99 to 102 atoms): 846 to 1,437 s each on 16 vCPUs (AMD EPYC).", "HSE06 levels in VASP, 4 runs (99 to 102 atoms): 146 to 284 s each on 16 vCPUs (AMD EPYC, Intel Xeon).", "r²SCAN optical spectrum in VASP, 4 runs (99 to 102 atoms): 409 to 1,078 s each on 16 vCPUs (AMD EPYC, Intel Xeon)."]}